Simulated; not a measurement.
{"formula": "YPO4", "space_group": "P6_222", "property": "phonon spectrum", "method": {"name": "harmonic phonons by finite displacements in r²SCAN", "program": "The DFT code for the forces and phonopy 4.13 for the interpolation, with our own scripts for the force constants and sums", "known_error": "In our tests of r²SCAN on insulators without moments, the highest optical frequency at Γ, without any longitudinal shift, was typically 1.3% from the measured one (91 crystals) and the entropy at 298 K 1.2% (62), with nine in ten within about 6 and 4%, but one soft polar mode was 30% too low."}, "notes": ["The force constants are from frozen waves at 4 distinct wavevectors, on a superlattice that is at least 12 Å across.", "The LO–TO splitting is from Born charges and ε∞ found by perturbation theory with r²SCAN.", "The optical frequencies at Γ are without the shift of the longitudinal modes.", "The sums over the modes are given whether or not the crystal survives to each temperature, and leave out anharmonicity and thermal expansion.", "An instability between the calculated wavevectors could be missed, as could a weak one to a uniform strain.", "The Debye temperature is that of a Debye spectrum with the same mean frequency, and can lie far from the usual one, which rests on the sound waves.", "The dispersion's lines are in the reciprocal axes of the conventional cell, and run from Γ up to the wave that doubles the primitive cell. A point with * is interpolated, which is least sure for the lowest branches, and can make a real mode imaginary. At ζ = 0 the longitudinal modes have their shift for that direction.", "The remaining notes are on the crystal's structure and ground state.", "The gap in r²SCAN is typically 20 to 30% too narrow, by our tests."], "structure": {"cell": {"a": 6.873, "c": 6.25}, "sites": [["Y", "3c", 0.5, 0, 0], ["P", "3d", 0.5, 0, 0.5], ["O", "12k", 0.1404, 0.4436, 0.3183]], "relaxed_in": "r²SCAN", "starting_structure": "a calculated one from the Alexandria database"}, "values": {"has_imaginary_modes": false, "highest_frequency_cm-1": 1179, "optical_frequencies_at_gamma_cm-1": [39, 131, 131, 131, 134, 135, 135, 139, 176, 176, 193, 193, 196, 215, 215, 226, 232, 241, 241, 253, 253, 273, 273, 305, 374, 374, 430, 456, 497, 497, 517, 517, 542, 572, 591, 591, 623, 640, 640, 994, 994, 1015, 1016, 1016, 1017, 1073, 1075, 1075, 1077, 1129, 1129], "highest_longitudinal_frequency_at_gamma_cm-1": 1173, "frequencies_at_zone_boundary_cm-1": {"M": [27, 81, 88, 123, 125, 130, 132, 135, 138, 160, 173, 180, 196, 200, 206, 209, 213, 218, 232, 235, 238, 250, 252, 254, 272, 300, 303, 376, 396, 408, 468, 482, 496, 520, 551, 559, 559, 570, 595, 629, 637, 643, 993, 999, 1006, 1017, 1038, 1053, 1076, 1087, 1096, 1111, 1126, 1128], "A": [72, 80, 80, 106, 106, 110, 166, 169, 171, 171, 179, 179, 182, 182, 191, 191, 194, 196, 227, 245, 245, 246, 279, 280, 280, 293, 293, 360, 410, 410, 462, 462, 476, 526, 546, 546, 569, 569, 578, 652, 652, 661, 997, 997, 1008, 1018, 1018, 1035, 1057, 1074, 1074, 1083, 1171, 1171], "L": [81, 104, 119, 120, 123, 125, 145, 146, 158, 171, 174, 189, 190, 194, 209, 217, 224, 231, 233, 239, 250, 251, 259, 262, 273, 302, 309, 382, 395, 402, 454, 460, 470, 537, 542, 542, 570, 571, 577, 645, 653, 661, 993, 995, 999, 1022, 1043, 1046, 1054, 1063, 1072, 1097, 1152, 1175]}, "dispersion_cm-1": {"(ζ, 0, 0)": {"ζ = 0": [0, 0, 0, 39, 131, 131, 131, 134, 135, 135, 139, 176, 176, 193, 196, 208, 215, 215, 226, 232, 241, 242, 253, 253, 273, 305, 358, 374, 374, 430, 456, 497, 497, 517, 536, 542, 572, 591, 592, 623, 640, 640, 994, 994, 1015, 1016, 1017, 1068, 1073, 1075, 1077, 1129, 1129, 1131], "ζ = 1/4*": [26, 50, 80, 94, 115, 122, 130, 134, 143, 159, 166, 175, 181, 189, 203, 207, 212, 213, 229, 233, 242, 246, 248, 254, 273, 301, 337, 375, 383, 422, 461, 491, 496, 518, 542, 547, 568, 584, 593, 626, 639, 642, 994, 995, 1011, 1016, 1026, 1062, 1073, 1081, 1086, 1122, 1127, 1131], "ζ = 1/2": [27, 81, 88, 123, 125, 130, 132, 135, 138, 160, 173, 180, 196, 200, 206, 209, 213, 218, 232, 235, 238, 250, 252, 254, 272, 300, 303, 376, 396, 408, 468, 482, 496, 520, 551, 559, 559, 570, 595, 629, 637, 643, 993, 999, 1006, 1017, 1038, 1053, 1076, 1087, 1096, 1111, 1126, 1128]}, "(ζ, ζ, 0)": {"ζ = 0": [0, 0, 0, 39, 131, 131, 131, 134, 135, 135, 139, 176, 176, 193, 196, 208, 215, 215, 226, 232, 241, 242, 253, 253, 273, 305, 358, 374, 374, 430, 456, 497, 497, 517, 536, 542, 572, 591, 592, 623, 640, 640, 994, 994, 1015, 1016, 1017, 1068, 1073, 1075, 1077, 1129, 1129, 1131], "ζ = 1/3*": [84, 84, 101, 101, 117, 128, 128, 145, 149, 174, 175, 175, 195, 204, 204, 208, 223, 223, 224, 224, 243, 243, 254, 254, 274, 298, 298, 381, 400, 400, 475, 475, 497, 524, 547, 547, 571, 571, 593, 635, 635, 638, 993, 1001, 1001, 1026, 1043, 1043, 1084, 1084, 1104, 1117, 1117, 1117], "ζ = 1/2": [27, 81, 88, 123, 125, 130, 132, 135, 138, 160, 173, 180, 196, 200, 206, 209, 213, 218, 232, 235, 238, 250, 252, 254, 272, 300, 303, 376, 396, 408, 468, 482, 496, 520, 551, 559, 559, 570, 595, 629, 637, 643, 993, 999, 1006, 1017, 1038, 1053, 1076, 1087, 1096, 1111, 1126, 1128]}, "(0, 0, ζ)": {"ζ = 0": [0, 0, 0, 39, 131, 131, 131, 134, 135, 135, 139, 176, 176, 193, 193, 215, 215, 226, 232, 241, 241, 253, 253, 273, 273, 305, 338, 374, 374, 430, 456, 497, 497, 517, 517, 542, 572, 591, 591, 640, 640, 655, 994, 994, 1015, 1016, 1016, 1017, 1075, 1075, 1077, 1129, 1129, 1173], "ζ = 1/4*": [48, 49, 69, 104, 108, 119, 126, 146, 149, 164, 166, 169, 177, 191, 197, 201, 213, 215, 226, 238, 243, 246, 272, 274, 276, 296, 324, 364, 391, 425, 456, 483, 485, 521, 527, 550, 565, 585, 585, 643, 653, 656, 991, 1003, 1009, 1015, 1018, 1025, 1066, 1075, 1076, 1098, 1157, 1174], "ζ = 1/2": [72, 80, 80, 106, 106, 110, 166, 169, 171, 171, 179, 179, 182, 182, 191, 191, 194, 196, 227, 245, 245, 246, 279, 280, 280, 293, 293, 360, 410, 410, 462, 462, 476, 526, 546, 546, 569, 569, 578, 652, 652, 661, 997, 997, 1008, 1018, 1018, 1035, 1057, 1074, 1074, 1083, 1171, 1171]}}, "density_of_states": {"bin_width_cm-1": 100, "percent_of_modes": [4, 22, 21, 6, 8, 11, 6, 0, 0, 4, 14, 5]}, "mean_frequency_cm-1": 477, "mean_frequency_by_element_cm-1": {"Y": 177, "P": 657, "O": 507}, "debye_temperature_of_the_mean_frequency_K": 915, "widest_gap_cm-1": 330, "branch_groups": [{"branches": 30, "range_cm-1": [0, 430], "kinetic_energy_percent": {"O": 60, "Y": 30, "P": 10}}, {"branches": 3, "range_cm-1": [451, 497], "kinetic_energy_percent": {"O": 99}}, {"branches": 6, "range_cm-1": [517, 595], "kinetic_energy_percent": {"O": 74, "P": 25}}, {"branches": 3, "range_cm-1": [623, 661], "kinetic_energy_percent": {"O": 71, "P": 27}}, {"branches": 12, "range_cm-1": [991, 1179], "kinetic_energy_percent": {"O": 69, "P": 30}}], "zero_point_energy_meV_per_atom": 88.7, "vibrational_free_energy_meV_per_atom": {"50 K": 89, "100 K": 87, "200 K": 79, "298 K": 64, "600 K": -12, "1000 K": -166}, "vibrational_entropy_J_per_K_mol_atoms": {"50 K": 1.0, "100 K": 4.3, "200 K": 11.3, "298 K": 17.3, "600 K": 30.8, "1000 K": 42.4}, "isochoric_heat_capacity_J_per_K_mol_atoms": {"50 K": 2.5, "100 K": 7.3, "200 K": 13.2, "298 K": 16.6, "600 K": 21.6, "1000 K": 23.6}, "isochoric_specific_heat_at_298_K_J_per_g_K": 0.542, "mean_on_site_force_constant_N_per_m": {"Y": 203, "P": 1056, "O": 348}, "rms_displacement_along_one_axis_at_298_K_Å": {"Y": 0.072, "P": 0.073, "O": 0.096}, "rms_displacement_along_one_axis_at_0_K_Å": {"Y": 0.036, "P": 0.04, "O": 0.059}, "rms_displacement_by_axis_at_298_K_Å": {"Y": {"c": 0.071, "perpendicular to c": 0.073}, "P": {"c": 0.059, "perpendicular to c": 0.079}, "O": {"c": 0.084, "perpendicular to c": 0.102}}}, "measured": ["Measured on YPO4 (I41/amd): heat capacity 17.302 J/(K·mol of atoms) (298 K).", "Measured on YPO4 (I41/amd): heat capacity 99.24 J/(mol K) (298.15 K, experimental value quoted from Gavrichev et al. 2010).", "Measured on YPO4 (I41/amd): highest zone-centre phonon 1058 cm⁻¹ (Raman).", "Measured on YPO4 (I41/amd): highest zone-centre phonon 1056 cm⁻¹ (295 K, micro-Raman).", "Measured on YPO4 (I41/amd): standard entropy 93.84 J/(mol K) (298.15 K, experimental value quoted from Gavrichev et al. 2010).", "Measured on YPO4 (I41/amd): standard entropy 15.64 J/(K·mol of atoms) (298.15 K, experimental value quoted from Gavrichev et al. 2010)."], "ground_state": {"method": "r²SCAN", "program": "dft", "energy_above_hull_meV_per_atom": 50, "magnetic_order": "none"}, "notes_on_the_results": {"notes": ["The zone's boundary is listed only where a wave doubles the cell. The softest mode there has 41% of its kinetic energy on O, 39% on Y and 20% on P, and moves the atoms mostly perpendicular to c.", "The remaining notes are on the crystal's structure and ground state.", "The crystal lies 50 meV per atom above another structure of this formula, a measured one (COD 1530427) in space group I4_1/amd."]}, "run_times": {"this_property": ["r²SCAN single point, 11 runs (18 atoms, 48 k-points): 19 to 24 s each on 4 vCPUs (Intel Xeon), summing to 4.1 min.", "r²SCAN single point, 34 runs (36 atoms, 24 k-points): 12 to 31 s each on 16 vCPUs (Intel Xeon), summing to 12 min.", "r²SCAN DFPT permittivity and Born charges with their ground state (18 atoms, 4×4×4 k-mesh, further k-points of its own for the field's response): 12 s on 16 vCPUs (Intel Xeon).", "phonopy, phonon spectrum and thermal properties from given force constants (18 atoms): 8 s on 4 vCPUs (Intel Xeon).", "phonopy, phonon density of states from given force constants (18 atoms): 4 s on 4 vCPUs (Intel Xeon).", "phonopy, phonon dispersion from given force constants (18 atoms): 2 s on 4 vCPUs (Intel Xeon).", "Together these used 3.6 vCPU-hours."]}}